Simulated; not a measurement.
{"formula": "C14H10N2O6V", "space_group": "P-1", "property": "band gap", "method": {"name": "HSE06, without phonons or spin–orbit coupling", "program": "dft", "known_error": "In our tests on seven magnetic oxides of Ti or V, HSE06's gap was 0.9 to 2.2 eV wider than the measured one."}, "notes": ["The least direct gap is taken within one spin.", "HSE06's band edges were sought on its k-mesh, at points where the ground state's bands lie at or near their edges, and where its own levels pointed to a narrower gap. So a place that symmetry doesn't fix is usually taken from those bands, and is only rough.", "Excitations within a partly filled d shell can absorb light far below this gap.", "Coordinates of k are in the reciprocal axes of the conventional cell.", "The remaining notes are on the crystal's structure and ground state.", "r²SCAN+rVV10 can choose the wrong magnetic order, or give one to a crystal that really has none."], "caution": "The crystal's structure or ground state is in some doubt; see the notes after the results.", "values": {"band_gap_eV": 3.38, "gap_type": "between opposite spins", "valence_top_at": "zone-boundary point k = (0.5, 0.5, 0.5)", "conduction_bottom_at": "near k = (0.3, 0.38, 0.25)", "least_direct_gap_eV": 3.55, "least_direct_gap_at": "near k = (0.54, 0.23, 0.15)", "sizes_of_the_largest_moments_within_atomic_spheres_μB": {"V": 0.69, "O": 0.11}}, "structure": {"cell": {"a": 7.525, "b": 9.655, "c": 9.609, "alpha": 90.54, "beta": 73.84, "gamma": 82.01}, "sites": [["N", "2i", 0.0514, 0.1556, 0.1876], ["N", "2i", 0.1778, 0.6825, 0.5914], ["H", "2i", 0.0923, 0.7504, 0.1762], ["H", "2i", 0.1588, 0.229, 0.5823], ["H", "2i", 0.1906, 0.5335, 0.9476], ["H", "2i", 0.2502, 0.1341, -0.0098], ["H", "2i", 0.2882, 0.8726, 0.9766], ["H", "2i", 0.2761, 0.6579, 0.8544], ["H", "2i", 0.2888, 0.4881, 0.4925], ["H", "2i", 0.3799, 0.0788, 0.3825], ["H", "2i", 0.5147, 0.5786, 0.2835], ["H", "2i", 0.5158, 0.835, 0.2686], ["V", "2i", 0.0098, 0.3962, 0.2333], ["C", "2i", 0.0484, 0.0564, 0.7028], ["C", "2i", 0.0557, 0.9094, 0.7041], ["C", "2i", 0.0803, 0.8637, 0.1793], ["C", "2i", 0.1693, 0.0778, 0.0769], ["C", "2i", 0.1674, 0.116, 0.5829], ["C", "2i", 0.1801, 0.8226, 0.5863], ["C", "2i", 0.1891, 0.9315, 0.069], ["C", "2i", 0.2885, 0.0324, 0.4721], ["C", "2i", 0.2962, 0.599, 0.4845], ["C", "2i", 0.2991, 0.8836, 0.4709], ["C", "2i", 0.3869, 0.3593, 0.0643], ["C", "2i", 0.3874, 0.3231, 0.2207], ["C", "2i", 0.4213, 0.6506, 0.3677], ["C", "2i", 0.422, 0.7927, 0.3598], ["O", "2i", 0.0562, 0.4452, 0.7065], ["O", "2i", 0.1593, 0.6172, 0.8959], ["O", "2i", 0.2186, 0.3987, 0.0532], ["O", "2i", 0.2257, 0.3372, 0.3124], ["O", "2i", 0.4636, 0.7159, 0.7513], ["O", "2i", 0.4693, 0.6514, 0.0341]], "relaxed_in": "r²SCAN+rVV10", "starting_structure": "a measured one from the Crystallography Open Database"}, "ground_state": {"method": "r²SCAN+rVV10", "program": "dft", "energy_above_hull_meV_per_atom": 185, "band_gap_eV": 1.73, "magnetic_order": "ferromagnetic", "kind_of_order_is_decided_in_this_method": false}, "notes_on_the_results": {"notes": ["The valence top is in the majority spin, and the conduction bottom in the other.", "At their nearest, the two edges' k-points lie 0.22 Å⁻¹ apart.", "The remaining notes are on the crystal's structure and ground state.", "The magnetic order is undecided, since the lowest states are too close to rank with confidence.", "The gap depends on the order: in r²SCAN+rVV10 and on the same k-points, another state, with opposed spins and no net moment, has a gap that is 0.09 eV wider."]}, "run_times": {"this_property": ["HSE06 single point with band energies (66 atoms, 12 k-points, bands at 8 k-points, spin-polarised): 67 s on 32 vCPUs (Intel Xeon)."]}}